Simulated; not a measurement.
{"formula": "AgAuAl2Te4", "space_group": "I-42m", "property": "electric field gradients and quadrupole couplings", "method": {"name": "r²SCAN+rVV10", "program": "dft", "known_error": "These runs use's own PAW data, which differ from the ground state's."}, "notes": ["The gradients are for atoms at rest. Vzz is the tensor's principal value of largest size. A coupling is the size of eQVzz/h, for the isotope's tabulated quadrupole moment Q (Stone, IAEA, INDC(NDS)-0833, 2021).", "Spin–orbit coupling is left out, which can move the gradients at and beside Au and Te. In our tests it moved some heavy elements' by next to nothing, and Bi's in Bi₂Se₃ by over half.", "The remaining notes are on the crystal's structure and ground state.", "r²SCAN+rVV10 puts Cu's and Ag's filled d levels too high, so such a compound's gap is typically 0.6 to 1.1 eV too narrow, and can close.", "With spin–orbit coupling a gap in r²SCAN+rVV10 is usually too narrow, so it needn't be nearer the real one than the gap without."], "values": {"sites": {"Ag": {"Vzz_1e21_V_per_m2": -3.51, "asymmetry": 0.0}, "Au": {"Vzz_1e21_V_per_m2": -6.34, "asymmetry": 0.0, "Vzz_axis": "along c", "isotope": "197Au", "quadrupole_coupling_size_MHz": 83.9, "highest_NQR_line_MHz": 42.0}, "Al": {"Vzz_1e21_V_per_m2": 0.54, "asymmetry": 0.0, "isotope": "27Al", "quadrupole_coupling_size_MHz": 1.93, "highest_NQR_line_MHz": 0.578}, "Te": {"Vzz_1e21_V_per_m2": -23.0, "asymmetry": 0.58}}}, "structure": {"cell": {"a": 6.105, "c": 12.846}, "sites": [["Ag", "2a", 0, 0, 0], ["Au", "2b", 0, 0, 0.5], ["Al", "4d", 0, 0.5, 0.25], ["Te", "8i", 0.2482, 0.2482, 0.3694]], "relaxed_in": "r²SCAN+rVV10", "starting_structure": "a calculated one from the Alexandria database"}, "ground_state": {"method": "r²SCAN+rVV10", "program": "dft", "energy_above_hull_meV_per_atom": 53, "magnetic_order": "none"}, "notes_on_the_results": {"notes": ["By Löwdin's projections in the DFT code, Au's d orbitals hold 9.83 electrons, and dxy + dx²−y² − (dxz + dyz)/2 − dz² is 0.00, with z along the axis of Vzz. These counts move charge from anions to cations, so they compare only between sites with like neighbours, and to about 0.03 electron. A positive imbalance makes Vzz more positive, but uneven p orbitals, which aren't counted, often outweigh it.", "The gradient at Au is less sure than the known error says. Those of linear gold(I) were 11 to 38% too small, and those of square-planar gold(III) up to 1.9 mm/s off, most of all where the measured one is near zero."]}, "run_times": {"this_property": ["r²SCAN+rVV10 single point with electric field gradients (8 atoms, 144 k-points): 21 s on 4 vCPUs (Intel Xeon).", "r²SCAN+rVV10 single point (8 atoms, 144 k-points): 14 s on 4 vCPUs (AMD EPYC).", "Together these used 2.3 vCPU-minutes."]}}